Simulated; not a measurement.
{"formula": "NiNb4Se8", "space_group": "P6_3/mmc", "property": "relaxed structure and formation energy", "method": {"name": "r²SCAN", "program": "dft", "known_error": "On magnetic metals in our tests, it missed measured formation enthalpies by 0.08 eV per atom and volumes by 2% on average. Its competing phases and elements may have used any of our builds. Put on one zero, their energies agreed within 0.13 meV per atom in nine of ten, but about one magnetic run in fifty ended in another state."}, "notes": ["A learned potential took the relaxation's first steps, and DFT finished it. No distortion of lower symmetry was looked for, except any that an order of spins or orbitals brings, so the crystal may be unstable against one.", "The hull is built from a list of measured and predicted phases of these elements, in the same method. Most of those were relaxed by a learned potential and then loosely by DFT, which in a few left the potential's cell as it was.", "In our tests the cohesive energies of 22 transition metals missed by 0.4 eV per atom on average, and a compound carries its elements' errors in proportion.", "The states at the Fermi level are averaged over about 0.1 eV.", "A label such as Nb1 counts that element's sites, in the structure's order.", "The formation energy is relative to ferromagnetic fcc Ni, bcc Nb and trigonal Se.", "Our list of phases has no other structure of this formula, so none was compared.", "The relaxed crystal is itself among the listed phases, one from the Materials Project.", "Without a U, r²SCAN can turn an insulating sulfide or selenide with moments into a metal, as r²SCAN did GaV₄S₈ in our tests, though most such metals had no gap in HSE06 either.", "r²SCAN can give a metal moments that are too large, or that the real one lacks, and can choose the wrong order."], "values": {"formation_energy_eV_per_atom": -0.954, "energy_above_hull_meV_per_atom": 0, "cohesive_energy_eV_per_atom": 4.85, "band_gap_eV": 0.0, "states_at_fermi_level_per_eV_per_atom": 0.32, "unenhanced_sommerfeld_coefficient_mJ_per_K2_per_mol_of_atoms": 0.76, "density_g_per_cm3": 6.65, "volume_Å3_per_atom": 20.4, "magnetic_order": "ferromagnetic", "kind_of_order_is_decided_in_this_method": true, "net_moment_μB_per_formula_unit": 1.74, "dimensions_of_bonding": 3, "is_polar": false, "nearest_neighbours_Å": {"Ni–Se": 2.53, "Nb–Se": 2.57}, "neighbours": {"Ni": "6 Se at 2.53 Å and 2 Nb at 3.15 Å [NiSe₆ octahedron]", "Nb1": "6 Se at 2.60 Å, 2 Ni at 3.15 Å and 6 Nb at 3.49 Å [NbSe₆ trigonal prism]", "Nb2": "6 Se (2 at 2.57 and 4 at 2.64 Å) and 4 Nb (2 at 3.29 and 2 at 3.49 Å) [NbSe₆ trigonal prism]", "Se1": "3 Nb at 2.57 Å", "Se2": "1 Ni at 2.53 Å and 3 Nb (1 at 2.60 and 2 at 2.64 Å)"}, "lowest_mixture_of_other_formulas": [{"formula": "NiNb3Se6", "space_group": "P6_322", "share_of_atoms": 0.769, "formation_energy_eV_per_atom": -0.925, "structure_is_from": "the Materials Project"}, {"formula": "NbSe2", "space_group": "P6_3/mmc", "share_of_atoms": 0.231, "formation_energy_eV_per_atom": -1.006, "structure_is_from": "the Materials Project"}], "energy_above_that_mixture_meV_per_atom": -11}, "structure": {"cell": {"a": 6.968, "c": 12.617}, "sites": [["Ni", "2a", 0, 0, 0], ["Nb", "2b", 0, 0, 0.25], ["Nb", "6h", 0.4906, 0.9812, 0.25], ["Se", "4f", "1/3", "2/3", 0.1128], ["Se", "12k", 0.1676, 0.3352, 0.62]], "relaxed_in": "r²SCAN", "before_relaxation": {"source": "a calculated one from the Materials Project", "space_group": "P6_3/mmc", "cell": {"a": 6.987, "c": 12.614}, "sites": [["Ni", "2a", 0, 0, 0], ["Nb", "2b", 0, 0, 0.25], ["Nb", "6h", 0.4904, 0.9808, 0.25], ["Se", "4f", "1/3", "2/3", 0.1122], ["Se", "12k", 0.1678, 0.3356, 0.6194]]}}, "notes_on_the_results": {"notes": ["Through its 6 Se, Ni shares faces with 2 Nb, and corners with 12 Nb. Through its 6 Se, Nb1 shares faces with 2 Ni, and edges with 6 Nb. Through its 6 Se, Nb2 shares edges with 6 Nb, and corners with 4 Ni."]}, "run_times": {"relaxation_and_ground_state": ["The learned potential PET-OMat, first guess at the structure, which DFT may not use (26 atoms): 10 s on 4 vCPUs (Intel Xeon).", "r²SCAN single point, 8 runs: from 12 s (26 atoms, 75 k-points, light settings) to 5.9 min (52 atoms, 72 k-points, spin-polarised, light settings) on 4 vCPUs, summing to 13 min.", "r²SCAN single point, 11 runs (spin-polarised): from 19 s (26 atoms, 75 k-points, light settings) to 4.8 min (104 atoms, 36 k-points, light settings) on 16 vCPUs, summing to 15 min.", "r²SCAN relaxation (26 atoms, 108 k-points, spin-polarised, 6 steps): 3.0 min on 4 vCPUs (Intel Xeon 6975P-C).", "r²SCAN relaxation, 3 runs (spin-polarised): from 73 s (52 atoms, 54 k-points, 5 steps) to 4.4 min (26 atoms, 96 k-points, 7 steps) on 16 vCPUs, summing to 8.0 min.", "r²SCAN single point with band energies, 2 runs (26 atoms, 192 k-points, spin-polarised): 2.2 min (bands at 14 k-points) and 3.0 min (bands at 64 k-points) on 4 vCPUs (AMD EPYC 9R45).", "r²SCAN single point with band energies (26 atoms, 192 k-points, bands at 41 k-points, spin-polarised): 80 s on 16 vCPUs (Intel Xeon).", "Together these used 8.0 vCPU-hours."]}}